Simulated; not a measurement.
{"formula": "GdTbAg2S4", "space_group": "Cmm2", "property": "effective masses", "method": {"name": "r²SCAN without spin–orbit coupling or phonons, as the bare bands' conductivity masses, averaged over each edge's carriers at 300 K", "program": "Our DFT code and BoltzTraP2 26.3.1", "known_error": "We have no test on magnets, whose masses depend strongly on the functional."}, "notes": ["A carrier's mass is the harmonic mean over directions.", "The distance to the next band is the least at one k-point, among the states within 0.1 eV of the edge.", "Spin–orbit coupling on its heavy atoms can change the masses markedly.", "Real 4f levels, which are left out, can lie within the gap, and then take the place of a band edge.", "The moments are held in their order, which a real crystal may have lost at 300 K. Another order, even of nearly the same energy, can halve or double a heavy mass.", "The remaining notes are on the crystal's structure and ground state.", "Tb is calculated as trivalent, with its 4f electrons held in the core, so their moment and levels are left out. Its PAW file is pslibrary's, regenerated with an added f projector that was set by agreement with VASP.", "The gap in r²SCAN is typically 20 to 30% too narrow, by our tests.", "r²SCAN can choose the wrong magnetic order, or give one to a crystal that really has none."], "structure": {"cell": {"a": 9.284, "b": 9.293, "c": 4.128}, "sites": [["Ag", "4c", 0.25, 0.25, 0], ["Gd", "2a", 0, 0, 0.2346], ["Tb", "2b", 0, 0.5, 0.7681], ["S", "4d", 0.2017, 0, 0.7372], ["S", "4e", 0, 0.3004, 0.2637]], "relaxed_in": "r²SCAN", "starting_structure": "a calculated one from the Open Quantum Materials Database"}, "values": {"electron_mass_mₑ": 0.49, "electron_masses_by_direction_mₑ": {"along c": 0.39, "along b": 0.53, "along a": 0.59}, "electron_density_of_states_mass_mₑ": 0.46, "effective_density_of_conduction_states_at_300_K_per_cm3": 8e+18, "distance_to_the_next_conduction_band_of_its_spin_eV": 0.22, "hole_mass_mₑ": 0.74, "hole_masses_by_direction_mₑ": {"along c": 0.71, "along a": 0.75, "along b": 0.78}, "hole_density_of_states_mass_mₑ": 0.72, "effective_density_of_valence_states_at_300_K_per_cm3": 1.5e+19, "distance_to_the_next_valence_band_of_its_spin_eV": 0.29}, "ground_state": {"method": "r²SCAN", "program": "our DFT code", "energy_above_hull_meV_per_atom": 0, "magnetic_order_without_the_4f_moments_of_Tb": "antiferromagnetic"}, "notes_on_the_results": {"notes": ["The magnetic cell is twice as large as the crystal's primitive cell. That folds the bands, so the next band can be the same one, brought from another wavevector."]}, "run_times": {"this_property": ["Our DFT code, r²SCAN single point with band energies, 5 runs (16 atoms, 96 k-points, spin-polarised): from 45 s (bands at 38 k-points) to 2.3 min (bands at 320 k-points) on 16 vCPUs (Intel Xeon), summing to 8.8 min.", "BoltzTraP2, band interpolation and Boltzmann transport (16 atoms, 10 bands, 233 irreducible k-points): 5 s on 4 vCPUs (Intel Xeon).", "Together these used 2.3 vCPU-hours."]}}